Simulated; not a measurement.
{"formula": "LaH3", "space_group": "Fm-3m", "property": "Raman spectrum", "method": {"name": "harmonic modes at Γ, from force constants and Raman tensors by perturbation theory in r²SCAN, with Placzek's formula for a powder's areas at 532 nm and 300 K, off resonance", "program": "The DFT code, with our own scripts for the modes, their symmetries and their areas", "known_error": "In our tests on 40 insulators, half of 110 measured Raman lines were met within 1.4%, and nine in ten within 7%."}, "caution": "Some of these results are doubtful; see the notes after them.", "values": {"lines_allowed_by_symmetry": 1, "strongest_line_cm-1": 917, "strongest_line_percent_of_area": null, "strongest_line_efficiency_1e-9_per_cm_per_sr": null, "total_efficiency_1e-9_per_cm_per_sr": null, "lines": [{"frequency_cm-1": 917, "symmetry": "T2g", "area_percent_of_strongest": null, "kinetic_energy_and_motion": "H 100%"}], "optical_modes_by_where_symmetry_allows_them": {"Raman": "T2g", "infrared": "2T1u"}, "mean_electronic_permittivity": null}, "structure": {"cell": {"a": 5.572}, "sites": [["La", "4a", 0, 0, 0], ["H", "4b", 0.5, 0.5, 0.5], ["H", "8c", 0.25, 0.25, 0.25]], "relaxed_in": "r²SCAN", "starting_structure": "a calculated one from the Materials Project"}, "ground_state": {"method": "r²SCAN", "program": "dft", "energy_above_hull_meV_per_atom": 0, "magnetic_order": "none"}, "notes_on_the_results": {"notes": ["In r²SCAN the crystal has almost no gap, so any laser would be in resonance.", "In r²SCAN the least direct gap is only 0.28 eV, under our limit of 0.7 eV, below which a response of third order depends strongly on the gap, and may not be converged. So the lines' areas, the permittivity and any longitudinal frequency are unsettled, and nothing that rests on them counts as a value.", "By the unsettled areas, the line of largest area, at 917 cm⁻¹ and of symmetry T2g, has an efficiency of 143650 × 10⁻⁹ per cm and steradian.", "For the strongest line by the unsettled areas, the sites with at least 15% of the kinetic energy are: H2 (100%) in the T2g line at 917 cm⁻¹. An element's sites are numbered in the structure's order.", "With a least direct gap of only 0.28 eV in r²SCAN, the Raman strengths are rough, and in our test a gap of 1.2 eV gave ZnO the wrong strongest line. They grow fast as a gap narrows, so any error in the gap shows in them, and a laser of 2.33 eV that is near the real gap, or above it, gives other strengths, by resonance.", "Its harmonic spectrum, by frozen waves, has a mode of 185i cm⁻¹ at L, so the crystal may distort at 0 K, and all of this is for the undistorted structure.", "The remaining notes are on the crystal's structure and ground state.", "In r²SCAN, a gap as narrow as this crystal's is often half the real one, or less."]}, "run_times": {"this_property": ["r²SCAN DFPT Γ-point phonons with their ground state (4 atoms, 1,024 k-points): 12 s on 4 vCPUs (Intel Xeon).", "r²SCAN DFPT Raman tensors and χ⁽²⁾ with their ground state (4 atoms, 6×6×6 k-mesh, 18×18×18 k-mesh for the density and further k-points of its own for the field's response): 35 s on 16 vCPUs (Intel Xeon).", "Together these used 10 vCPU-minutes."]}}